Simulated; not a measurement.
{"subject": "4H-SiC with Tl on 2.78% of the C sites (1.3×10²¹ cm⁻³)", "series": ["Dopants on 2.78% of the C sites of 4H-SiC (1.3×10²¹ cm⁻³)", "Tl on C in 4H-SiC"], "host": {"name": "4H-SiC", "space_group": "P6_3mc", "conventional_vectors_ang": {"a": [1.539, -2.665, 0.0], "b": [-3.078, 0.0, 0.0], "c": [0.0, 0.0, -10.077]}, "about": "Its lattice was relaxed beforehand in our DFT code, with r²SCAN.", "conduction_edge_at": "M", "valence_edge_at": "Γ"}, "cell": {"about": "One neutral dopant in a periodic cell with the undoped lattice, so the dopants form an ordered array, all of them substitutional, with no pairs, clusters or compensating defects. It doesn't show whether so much can be dissolved, or how much of it would be active in a real sample. In particular, one neutral dopant can't form a negative DX centre by taking another's electron.", "formula": "Si36C35Tl", "nearest_dopants_apart_ang": 9.2, "vectors_ang": [[9.233, 0.0, 0.0], [-4.617, 7.996, 0.0], [0.0, 0.0, 10.077]]}, "structure": {"method": "r²SCAN in VASP 6.6.1 (our patched build), on a k-mesh of 3×3×3, through Γ, with our own optimiser. PBEsol first relaxed 12 starts with no symmetry in a cell of 72 atoms: the dopant on each of the 2 distinct sites, and on the best one or two, with its neighbours moved out or in, with a bond broken in either of two ways, and shaken. r²SCAN then relaxed the lowest few there, each with the symmetry that it nearly had, and the best once more with no symmetry and a bond stretched. A form with less symmetry is taken only if it's lower by about 0.03 eV. In r²SCAN, a dopant whose valence differs from the replaced atom's began with a moment, and unless one is given lost it, or was lower without it. A hybrid's own relaxation, which wasn't run, might trap a carrier that this leaves free.", "site": "C 2b, beside 4 Si (hexagonal)", "point_group": "3m", "keeps_the_site's_symmetry": true, "dopant's_move_ang": 0.06, "bonds_ang": ["Si 2.274", "Si 2.291", "Si 2.291", "Si 2.291"], "moment_bohr_magnetons": 0.62, "the_replaced_atom's_bonds_ang": ["Si 1.883", "Si 1.883", "Si 1.883", "Si 1.895"], "atoms_near_the_dopant_ang": ["Tl 0.000 0.000 0.000", "Si 0.000 0.000 -2.274", "Si 1.841 1.063 0.854", "Si -1.841 1.063 0.854", "Si 0.000 -2.126 0.854", "C -1.565 2.715 0.057", "C 1.569 -2.712 0.057", "C 3.133 -0.002 0.057", "C 1.565 2.715 0.057", "C -3.133 -0.002 0.057", "C -1.569 -2.712 0.057", "C 1.597 0.922 -2.574", "C -1.597 0.922 -2.574", "C 0.000 -1.844 -2.574", "C 1.586 0.916 2.682", "C -1.586 0.916 2.682", "C 0.000 -1.832 2.682", "Si 1.529 -2.667 -1.843", "Si 3.074 0.010 -1.843", "Si -1.529 -2.667 -1.843", "Si -1.546 2.657 -1.843", "Si 1.546 2.657 -1.843", "Si -3.074 0.010 -1.843", "Si 0.000 3.555 0.686", "Si 3.078 -1.777 0.686", "Si -3.078 -1.777 0.686", "Si 1.550 -0.895 3.216", "Si 0.000 1.790 3.216", "Si -1.550 -0.895 3.216"], "other_forms": [{"energy_over_it_eV": 0.14, "site": "C 2a, beside 4 Si (quasi-cubic)", "point_group": "3m", "keeps_the_site's_symmetry": true, "dopant's_move_ang": 0.08, "bonds_ang": ["Si 2.258", "Si 2.290", "Si 2.290", "Si 2.290"], "moment_bohr_magnetons": 0.65}], "notes": ["Another site or form lies close, and the other methods might prefer it."]}, "lattice_strain": {"method": "r²SCAN in VASP 6.6.1 (our patched build): the doped cell's stress, less the undoped cell's and corrected for the plane waves' cutoff and the forces left on its atoms, over the host's stiffness. This is the strain that would free the cell, to first order, averaged over the dopant's orientations. It includes the free carriers' own effect. The bands below are at the undoped lattice, and the gap's further change is the undoped host's under this strain, in r²SCAN.", "known_error": "Against measured lattices, for 17 dopants in Si, Ge, diamond, GaAs, GaSb and two oxides, the median error in the strain over the dopants' density was 0.25 Å³, or 9%, with every sign right, which passed our check. In those oxides, Nb's in SrTiO₃ was 1% too large, and Sn's in In₂O₃ 37% too small. It has no layered host.", "mean_linear_strain_percent": 1.055, "by_axis_percent": {"across c": 0.928, "along c": 1.308}, "linear_strain_over_the_dopants'_density_ang3": 7.85, "gap's_further_change_eV": -0.038}, "bands": {"method": "Each method is a self-consistent run in VASP 6.6.1 (our patched build) on the structure above, with a Gaussian smearing of 0.08 eV and no spin–orbit coupling. Our own script unfolds its orbitals by projecting them on the host's Bloch states. A doped cell's band edge is where most of the weight of the host's edge state has gone, so the dopant's own states may lie in the gap beyond it. Where the dopant splits degenerate states, an edge or valley is the mean of those that fold onto one k-point of the cell. Changes are from the same cell with no dopant, and an edge's own shift is against the mean potential at the cores of the host's atoms beyond the dopant's neighbours. A share on an atom is that of the weight within all the atoms' spheres. Carriers count as free where over half of their orbital (or 35%, if that gives a whole number of them) lies on the host's few states nearest the edge, or nearly all on its nearest dozen, and the edge itself holds some. Two filled orbitals that share one such state evenly count as one. The plane waves reach 430 eV, with the PAW files C_GW, Si_GW and Tl_d_GW. The array folds host states near the valence edge onto each other, and the dopant's self-consistent potential mixes them. The scattering potential is the root-mean-square matrix element between those that first become nearly level, about 0.27 eV from the edge and 0.79 Å⁻¹ apart, times the cell's volume. Where a second band is nearly level at the same wavevector, the mean includes the element with it too, which may be zero by symmetry. In the Born approximation the rate of scattering between them goes as its square. It isn't a mobility, and says nothing of scattering between other states. It's left out where the dopant mixes them strongly with further levels. Levels are from the doped cell's valence edge, and their ranges are over the k-points that were run. The dopant's own are the states with over a quarter of their weight on it, within the energies that were looked at.", "known_error": "Which of a dopant's carriers are bound, and its own levels, weren't checked against measurements, and one dopant in a cell can't be a mixture of charge states. Mo on 6.25% of In₂O₃'s In sites has no free electrons here in HSE06, though measured Mo-doped films have 2 to 5×10²⁰ cm⁻³. In our tests on F in ZnO and Al in Si, a cutoff of 620 eV with finer grids moved the meta-GGAs' change of gap, Fermi level and mass by at most 1%. For Al in 54 atoms of Si, a finer k-mesh moved HSE06's by 3%, 1% and under 1%. The array's shape matters. For 147 dopants in two shapes of cell, scaled to one concentration, r²SCAN's change of gap differed by a median of 0.012 eV (28% of it), and for one in ten by over 0.04 eV, or more than its own size.", "HSE06, a screened hybrid": {"k_mesh": "2×2×2, shifted off Γ", "spin": "It was started with a moment, and the array's moments are all parallel. An edge's level is the two spins' mean.", "outcome": "It gives no free carriers to the host's bands. The Fermi level lies in a partly filled band of the dopant's own making.", "moment_bohr_magnetons": {"cell": 1.0, "in_the_dopant's_sphere": 0.21, "in_its_neighbours'": 0.19}, "undoped_gap_eV": 3.137, "gap_change_eV": 0.202, "conduction_edge": {"shift_eV": 0.015, "weight_kept_percent": 87, "on_the_dopant_percent": 6.5, "split_in_the_minority_spin_between": [{"shift_eV": -0.005, "weight_percent": 69}, {"shift_eV": 0.155, "weight_percent": 18}], "minority_spin_over_majority_eV": 0.025}, "valence_edge": {"shift_eV": -0.186, "weight_kept_percent": 81, "on_the_dopant_percent": 0.6, "split_in_the_majority_spin_between": [{"shift_eV": -0.192, "weight_percent": 81}, {"shift_eV": 2.042, "weight_percent": 10}], "minority_spin_over_majority_eV": 0.012}, "valence_band_at_the_level_that_one_hole_for_each_dopant_would_reach": {"slope_over_the_undoped_band's": 0.91, "at_each_pair_of_k_points": [0.91, 0.91], "with_only_the_seven_nearest_put_down_to_the_array": 0.9, "with_the_array's_own_slowing": 0.7, "weight_kept_percent": 77, "on_the_dopant_percent": 0.4, "on_the_replaced_atom_when_undoped_percent": 2.1}, "scattering_potential_for_holes_eV_ang3": 84.0, "impurity_bands_in_the_gap": [{"spin": "majority", "range_at_its_few_k_points_eV": [0.99, 1.31], "on_the_dopant_percent": 34, "on_its_neighbours_percent": 28, "can_hold_electrons": 1}, {"spin": "minority", "range_at_its_few_k_points_eV": [1.28, 1.46], "on_the_dopant_percent": 31, "on_its_neighbours_percent": 26, "can_hold_electrons": 1}, {"spin": "majority", "range_at_its_few_k_points_eV": [1.33, 2.23], "on_the_dopant_percent": 30, "on_its_neighbours_percent": 25, "can_hold_electrons": 1}, {"spin": "minority", "range_at_its_few_k_points_eV": [1.57, 2.86], "on_the_dopant_percent": 33, "on_its_neighbours_percent": 28, "can_hold_electrons": 1}, {"spin": "majority", "range_at_its_few_k_points_eV": [1.91, 2.23], "on_the_dopant_percent": 30, "on_its_neighbours_percent": 25, "can_hold_electrons": 1}, {"spin": "minority", "range_at_its_few_k_points_eV": [2.52, 2.86], "on_the_dopant_percent": 30, "on_its_neighbours_percent": 26, "can_hold_electrons": 1}], "dopant's_own_levels": [{"shell": "p", "spin": "majority", "range_at_its_few_k_points_eV": [1.01, 1.34], "on_the_dopant_percent": 33}, {"shell": "p", "spin": "minority", "range_at_its_few_k_points_eV": [1.36, 1.58], "on_the_dopant_percent": 33}], "energies_looked_at_eV": [-1.2, 6.8], "notes": ["Its k-mesh is too coarse to give a wide band's mean level or filling, and may part one such band into several entries."]}, "r²SCAN, a meta-GGA": {"k_mesh": "6×6×6, shifted off Γ", "spin": "It was started with a moment, and the array's moments are all parallel. An edge's level is the two spins' mean.", "outcome": "It gives no free carriers to the host's bands. The Fermi level lies in a partly filled band of the dopant's own making.", "moment_bohr_magnetons": {"in_the_dopant's_sphere": 0.12, "in_its_neighbours'": 0.11}, "undoped_gap_eV": 2.605, "gap_change_eV": 0.199, "conduction_edge": {"shift_eV": 0.019, "weight_kept_percent": 85, "on_the_dopant_percent": 7.1, "split_in_the_minority_spin_between": [{"shift_eV": -1.468, "weight_percent": 7}, {"shift_eV": -0.005, "weight_percent": 68}, {"shift_eV": 0.16, "weight_percent": 17}], "minority_spin_over_majority_eV": 0.017}, "valence_edge": {"shift_eV": -0.18, "weight_kept_percent": 81, "on_the_dopant_percent": 0.7, "split_in_the_majority_spin_between": [{"shift_eV": -0.183, "weight_percent": 81}, {"shift_eV": 2.003, "weight_percent": 10}], "minority_spin_over_majority_eV": 0.006}, "valence_band_at_the_level_that_one_hole_for_each_dopant_would_reach": {"slope_over_the_undoped_band's": 0.91, "at_each_pair_of_k_points": [0.91, 0.91], "with_only_the_seven_nearest_put_down_to_the_array": 0.9, "with_the_array's_own_slowing": 0.7, "weight_kept_percent": 76, "on_the_dopant_percent": 0.4, "on_the_replaced_atom_when_undoped_percent": 2.1}, "scattering_potential_for_holes_eV_ang3": 81.0, "impurity_bands_in_the_gap": [{"spin": "majority", "mean_eV": 1.17, "range_eV": [1.0, 1.25], "filled_percent": 100, "on_the_dopant_percent": 32, "on_its_neighbours_percent": 27, "can_hold_electrons": 1}, {"spin": "minority", "mean_eV": 1.28, "range_eV": [1.16, 1.35], "filled_percent": 100, "on_the_dopant_percent": 31, "on_its_neighbours_percent": 26, "can_hold_electrons": 1}, {"spin": "majority", "mean_eV": 1.48, "range_eV": [1.25, 2.18], "filled_percent": 97, "on_the_dopant_percent": 30, "on_its_neighbours_percent": 25, "can_hold_electrons": 1}, {"spin": "minority", "mean_eV": 1.64, "range_eV": [1.32, 2.4], "filled_percent": 82, "on_the_dopant_percent": 32, "on_its_neighbours_percent": 27, "can_hold_electrons": 1}, {"spin": "majority", "mean_eV": 1.89, "range_eV": [1.49, 2.18], "filled_percent": 82, "on_the_dopant_percent": 30, "on_its_neighbours_percent": 25, "can_hold_electrons": 1}, {"spin": "minority", "mean_eV": 2.1, "range_eV": [1.69, 2.4], "filled_percent": 39, "on_the_dopant_percent": 30, "on_its_neighbours_percent": 25, "can_hold_electrons": 1}], "dopant's_own_levels": [{"shell": "p", "lies": "in the gap", "spin": "majority", "mean_eV": 1.5, "range_eV": [1.0, 2.18], "filled_percent": 93, "on_the_dopant_percent": 31}, {"shell": "p", "lies": "in the gap", "spin": "minority", "mean_eV": 1.67, "range_eV": [1.16, 2.4], "filled_percent": 75, "on_the_dopant_percent": 31}], "energies_looked_at_eV": [-1.2, 6.3]}, "TASK, a meta-GGA made for band gaps": {"k_mesh": "6×6×6, shifted off Γ", "spin": "It was started with a moment, and the array's moments are all parallel. An edge's level is the two spins' mean.", "outcome": "It gives no free carriers to the host's bands. The Fermi level lies in a partly filled band of the dopant's own making.", "moment_bohr_magnetons": {"cell": 0.6, "in_the_dopant's_sphere": 0.13, "in_its_neighbours'": 0.11}, "undoped_gap_eV": 2.955, "gap_change_eV": 0.178, "conduction_edge": {"shift_eV": -0.005, "weight_kept_percent": 85, "on_the_dopant_percent": 7.5, "split_in_the_minority_spin_between": [{"shift_eV": -0.03, "weight_percent": 72}, {"shift_eV": 0.205, "weight_percent": 13}], "minority_spin_over_majority_eV": 0.021}, "valence_edge": {"shift_eV": -0.183, "weight_kept_percent": 81, "on_the_dopant_percent": 0.7, "split_in_the_majority_spin_between": [{"shift_eV": -0.187, "weight_percent": 81}, {"shift_eV": 2.176, "weight_percent": 10}], "minority_spin_over_majority_eV": 0.008}, "valence_band_at_the_level_that_one_hole_for_each_dopant_would_reach": {"slope_over_the_undoped_band's": 0.91, "at_each_pair_of_k_points": [0.91, 0.91], "with_only_the_seven_nearest_put_down_to_the_array": 0.9, "with_the_array's_own_slowing": 0.7, "weight_kept_percent": 77, "on_the_dopant_percent": 0.4, "on_the_replaced_atom_when_undoped_percent": 2.1}, "scattering_potential_for_holes_eV_ang3": 86.0, "impurity_bands_in_the_gap": [{"spin": "majority", "mean_eV": 1.28, "range_eV": [1.12, 1.36], "filled_percent": 100, "on_the_dopant_percent": 33, "on_its_neighbours_percent": 26, "can_hold_electrons": 1}, {"spin": "minority", "mean_eV": 1.41, "range_eV": [1.28, 1.47], "filled_percent": 100, "on_the_dopant_percent": 32, "on_its_neighbours_percent": 26, "can_hold_electrons": 1}, {"spin": "majority", "mean_eV": 1.61, "range_eV": [1.36, 2.36], "filled_percent": 97, "on_the_dopant_percent": 32, "on_its_neighbours_percent": 25, "can_hold_electrons": 1}, {"spin": "minority", "mean_eV": 1.8, "range_eV": [1.44, 2.59], "filled_percent": 81, "on_the_dopant_percent": 33, "on_its_neighbours_percent": 26, "can_hold_electrons": 1}, {"spin": "majority", "mean_eV": 2.05, "range_eV": [1.63, 2.36], "filled_percent": 83, "on_the_dopant_percent": 31, "on_its_neighbours_percent": 24, "can_hold_electrons": 1}, {"spin": "minority", "mean_eV": 2.28, "range_eV": [1.86, 2.59], "filled_percent": 39, "on_the_dopant_percent": 31, "on_its_neighbours_percent": 24, "can_hold_electrons": 1}], "dopant's_own_levels": [{"shell": "p", "lies": "in the gap", "spin": "majority", "mean_eV": 1.64, "range_eV": [1.12, 2.36], "filled_percent": 94, "on_the_dopant_percent": 32}, {"shell": "p", "lies": "in the gap", "spin": "minority", "mean_eV": 1.82, "range_eV": [1.28, 2.59], "filled_percent": 74, "on_the_dopant_percent": 32}], "energies_looked_at_eV": [-1.2, 6.6]}, "LAK, a meta-GGA made for gaps and bonding": {"k_mesh": "6×6×6, shifted off Γ", "spin": "It was started with a moment, and the array's moments are all parallel. An edge's level is the two spins' mean.", "outcome": "It gives no free carriers to the host's bands. The Fermi level lies in a partly filled band of the dopant's own making.", "moment_bohr_magnetons": {"cell": 0.94, "in_the_dopant's_sphere": 0.21, "in_its_neighbours'": 0.17}, "undoped_gap_eV": 3.008, "gap_change_eV": 0.143, "conduction_edge": {"shift_eV": -0.036, "weight_kept_percent": 84, "on_the_dopant_percent": 6.7, "split_in_the_majority_spin_between": [{"shift_eV": -0.123, "weight_percent": 58}, {"shift_eV": 0.111, "weight_percent": 26}], "minority_spin_over_majority_eV": 0.033}, "valence_edge": {"shift_eV": -0.178, "weight_kept_percent": 81, "on_the_dopant_percent": 0.7, "split_in_the_majority_spin_between": [{"shift_eV": -0.185, "weight_percent": 81}, {"shift_eV": 2.023, "weight_percent": 10}], "minority_spin_over_majority_eV": 0.012}, "valence_band_at_the_level_that_one_hole_for_each_dopant_would_reach": {"slope_over_the_undoped_band's": 0.91, "at_each_pair_of_k_points": [0.91, 0.91], "with_only_the_seven_nearest_put_down_to_the_array": 0.9, "with_the_array's_own_slowing": 0.7, "weight_kept_percent": 77, "on_the_dopant_percent": 0.4, "on_the_replaced_atom_when_undoped_percent": 2.1}, "scattering_potential_for_holes_eV_ang3": 81.0, "impurity_bands_in_the_gap": [{"spin": "majority", "mean_eV": 1.23, "range_eV": [1.03, 1.35], "filled_percent": 100, "on_the_dopant_percent": 33, "on_its_neighbours_percent": 28, "can_hold_electrons": 1}, {"spin": "minority", "mean_eV": 1.45, "range_eV": [1.32, 1.5], "filled_percent": 100, "on_the_dopant_percent": 31, "on_its_neighbours_percent": 27, "can_hold_electrons": 1}, {"spin": "majority", "mean_eV": 1.54, "range_eV": [1.36, 2.2], "filled_percent": 99, "on_the_dopant_percent": 31, "on_its_neighbours_percent": 26, "can_hold_electrons": 1}, {"spin": "minority", "mean_eV": 1.89, "range_eV": [1.51, 2.64], "filled_percent": 81, "on_the_dopant_percent": 33, "on_its_neighbours_percent": 28, "can_hold_electrons": 1}, {"spin": "majority", "mean_eV": 1.91, "range_eV": [1.53, 2.2], "filled_percent": 98, "on_the_dopant_percent": 31, "on_its_neighbours_percent": 25, "can_hold_electrons": 1}, {"spin": "minority", "mean_eV": 2.35, "range_eV": [1.96, 2.64], "filled_percent": 22, "on_the_dopant_percent": 30, "on_its_neighbours_percent": 26, "can_hold_electrons": 1}], "dopant's_own_levels": [{"shell": "p", "lies": "in the gap", "spin": "majority", "mean_eV": 1.55, "range_eV": [1.03, 2.2], "filled_percent": 99, "on_the_dopant_percent": 32}, {"shell": "p", "lies": "in the gap", "spin": "minority", "mean_eV": 1.89, "range_eV": [1.33, 2.64], "filled_percent": 69, "on_the_dopant_percent": 31}], "energies_looked_at_eV": [-1.1, 6.7]}}, "run_times": ["PBEsol relaxation of a doped cell in VASP, 12 runs (72 atoms): 215 to 493 s each on 8 vCPUs (AMD EPYC).", "r²SCAN relaxation of a doped cell in VASP, 3 runs (72 atoms): 633 to 1,753 s each on 32 vCPUs (AMD EPYC, Intel Xeon).", "r²SCAN stress of the doped cell in VASP (72 atoms): 1,700 s on 32 vCPUs (Intel Xeon).", "r²SCAN stress of the undoped cell in VASP (72 atoms): 927 s on 32 vCPUs (AMD EPYC).", "r²SCAN bands of the doped cell in VASP (72 atoms): 1,009 s on 32 vCPUs (AMD EPYC).", "r²SCAN bands of the undoped cell in VASP (72 atoms): 351 s on 32 vCPUs (Intel Xeon).", "TASK bands of the doped cell in VASP (72 atoms): 1,382 s on 32 vCPUs (AMD EPYC).", "TASK bands of the undoped cell in VASP (72 atoms): 404 s on 32 vCPUs (AMD EPYC).", "LAK bands of the doped cell in VASP (72 atoms): 1,303 s on 32 vCPUs (AMD EPYC).", "LAK bands of the undoped cell in VASP (72 atoms): 518 s on 32 vCPUs (AMD EPYC).", "HSE06 bands of the doped cell in VASP (72 atoms): 4,060 s on 32 vCPUs (AMD EPYC).", "HSE06 bands of the undoped cell in VASP (72 atoms): 1,266 s on 32 vCPUs (AMD EPYC)."]}